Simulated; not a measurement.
{"formula": "K4La3CeTe8", "space_group": "R-3m", "property": "orbital make-up of the electronic states", "method": {"name": "r²SCAN+rVV10, with Löwdin's projections of the states", "program": "our DFT code", "known_error": "In our tests on 61 crystals, our DFT code and VASP agreed within 0.05 eV on a centre and 1 point on a share nine times in ten, but another choice of orbitals often changes a share by 10 to 60% of itself, and typically moves a centre by 0.1 eV, or by 0.3 for an early metal's d and 0.7 for a metal's p."}, "notes": ["Our DFT code projects the states on free atoms' orbitals, made orthogonal by Löwdin's method, and our own script averages over energy, so counts and shares are approximate.", "A shell's centre is the mean energy of the middle 80% of its filled states, over all its element's atoms, and its marks are the means around their 10% and 90% points. Its count includes its share of the bonds, so a formally empty shell has one too.", "Energies are from the valence-band top, and states are counted down to −12 eV, or −17 for K 3p, La 5d, Ce 5d, Te 5s and Te 5p. A shell may have gaps between its marks, so its centre is a mean and needn't be a level. Weight in a distant band can pull a mark far out, and the centre too.", "The shares of the highest filled and the lowest empty state are means over any states that are degenerate with them. Those within 0.3 eV can differ, since a flatter band nearby can outweigh that state.", "The rest of the states lies in shells that aren't named, such as most elements' outer s, or in no orbital, as between the atoms. Most metals' empty p shells aren't projected on, so their neighbours' counts and shares take in part of that weight.", "The d shells of La and Ce are wide enough to take in part of the neighbours' states, so their weight in the filled states can be too high.", "The f shell of La is empty in the free atom, so its count is mixed in from other states, and its weight in the filled states depends much on the projection.", "These states are calculated without spin–orbit coupling, which would split Ce 4f and Te 5p.", "The remaining notes are on the crystal's structure and ground state.", "r²SCAN leaves the 4f electron of trivalent Ce at the Fermi level, which can make an insulator a metal. A partly filled 4f shell has several states in r²SCAN, and a calculation can end in one that is up to 0.1 eV per atom above the lowest.", "r²SCAN+rVV10 can choose the wrong magnetic order, or give one to a crystal that really has none."], "caution": "The crystal's structure or ground state is in some doubt; see the notes after the results.", "values": {"filled_shells": {"K 3p": {"electrons_per_atom": 6.0, "centre_eV": -14.13, "lower_mark_eV": -14.2, "upper_mark_eV": -14.1}, "La 5d": {"electrons_per_atom": 1.8, "centre_eV": null, "lower_mark_eV": null, "upper_mark_eV": -1.7}, "La 4f": {"electrons_per_atom": 0.2, "centre_eV": -1.47, "lower_mark_eV": -3.5, "upper_mark_eV": -1.0}, "Ce 5d": {"electrons_per_atom": 1.8, "centre_eV": null, "lower_mark_eV": null, "upper_mark_eV": -1.7}, "Ce 4f": {"electrons_per_atom": 1.2, "centre_eV": -0.16, "lower_mark_eV": -1.4, "upper_mark_eV": 0.0}, "Te 5s": {"electrons_per_atom": 1.7, "centre_eV": -10.38, "lower_mark_eV": -10.6, "upper_mark_eV": -10.2}, "Te 5p": {"electrons_per_atom": 4.8, "centre_eV": -1.98, "lower_mark_eV": -2.9, "upper_mark_eV": -1.2}}, "shares_within_0.3_eV_of_the_valence_band_top_percent": {"Ce 4f": 99}, "shares_within_0.3_eV_of_the_conduction_band_bottom_percent": {"Ce 4f": 81, "La 5d": 10, "Te 5p": 3, "Ce 5d": 2, "La 4f": 1, "the rest": 3}, "shares_of_the_highest_filled_state_percent": {"Ce 4f": 100}, "shares_of_the_lowest_empty_state_percent": {"Ce 4f": 91, "La 5d": 7, "Te 5p": 1, "the rest": 1}, "other_spins_edge_below_the_valence_band_top_eV": 0.77, "other_spins_edge_above_the_conduction_band_bottom_eV": 0.12, "top_and_bottom_have_opposite_spins": false}, "structure": {"cell": {"a": 9.352, "c": 24.218}, "sites": [["K", "3a", 0, 0, 0], ["K", "9e", 0.5, 0, 0], ["La", "9d", 0.5, 0, 0.5], ["Ce", "3b", 0, 0, 0.5], ["Te", "6c", 0, 0, 0.2403], ["Te", "18h", 0.1656, 0.8344, 0.5733]], "relaxed_in": "r²SCAN+rVV10", "starting_structure": "a calculated one from the Alexandria database"}, "ground_state": {"method": "r²SCAN+rVV10", "program": "our DFT code", "energy_above_hull_meV_per_atom": 0, "magnetic_order": "ferromagnetic", "kind_of_order_is_decided_in_this_method": false}, "notes_on_the_results": {"notes": ["Part of La 5d lies far down, among the s bands, which pull its lower mark down to −8.8 eV, and can pull its centre too, which comes out at −2.73 eV, so neither is given as a value.", "Part of Ce 5d lies far down, among the s bands, which pull its lower mark down to −8.8 eV, and can pull its centre too, which comes out at −2.73 eV, so neither is given as a value.", "The highest energy at which K 3p holds most of the states is −14.05 eV, and the next band begins 3.10 eV above that.", "The remaining notes are on the crystal's structure and ground state.", "The magnetic order is undecided, since the lowest states are too close to rank with confidence. The spins lie 9.4 Å or more apart and hardly couple, so they would be paramagnetic at all but the lowest temperatures.", "Beside the open 4f shell of trivalent Ce, the gap in r²SCAN+rVV10 usually opens at the 4f levels, and one of this size was typically a third of HSE06's in our tests."]}, "run_times": {"this_property": ["Our DFT code, r²SCAN+rVV10 single point with density of states (16 atoms, 4×4×4 k-mesh, 8×8×8 k-mesh for the density of states, spin-polarised): 69 s on 16 vCPUs (AMD EPYC)."]}}